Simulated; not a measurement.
{"material": "amorphous Sn₅₀In₃₀Ge₂₀ oxide", "family": "amorphous oxide semiconductors", "design": {"base": "Sn", "second": "In", "second_percent": 30, "third": "Ge", "third_percent": 20, "fourth": null, "fourth_percent": 0}, "nominal_atomic_percent": {"Ge": 7.02, "In": 10.53, "O": 64.91, "Sn": 17.54}, "method": "One cell of this glass, which learned potentials quenched from the melt and DFT then relaxed. One cell's values scatter about the glass's. Springs kept the hot anions from pairing. So fast a quench leaves more disorder than a real glass has, and the composition may really crystallise or unmix. VASP then calculated the cells in r²SCAN+rVV10 at one k-point, without spin. A cell counts as relaxed if no force is over 0.15 eV/Å. A learned potential proposes how the ions follow a strain or a field, and directions in which it slides are pinned. That can leave one cell's modulus a fifth too high. The moduli are Voigt's averages, an upper bound. Neighbours are counted within 1.32 times the cation's usual distance to its three nearest anions, and their means are over the cations. The mean bond length averages each kind of bond's median. The formation energy is from the elements' crystals and molecules, whose runs had their own cutoff and k-meshes, with no correction. The electrons' responses are plain r²SCAN's. ε∞ is from our DFT code, by perturbation theory on a 3×3×3 mesh, with the cells as VASP had relaxed them. The ions' part of κ is VASP's, with Born charges from a finite field at one k-point. The spectrum is VASP's, of independent electrons on a 3×3×3 mesh, with the empty bands raised by HSE06's shift. Tauc's line is fitted where α is 30,000 to 200,000 per cm, and no gap is given where it ends well below the cells' lowest transitions. The index is at 633 nm, from our DFT code's ε∞, with that spectrum's dispersion.", "check_against_measurements": {"summary": "Against measurements on dense films and bulk glasses of oxides and oxynitrides, this method's mean error, and its root-mean-square error in a change, were: density 1% low and 5% (45 cases); Young's modulus 18% low and 21% (29 cases); index 1% high and 3% (34 cases); dielectric constant κ 3% low and 37% (76 cases); Tauc gap 13% low and 23% (31 cases, and 1 with no value). Over amorphous materials of all sorts, they were 1% high and 2% for 50 bond lengths, and 1% high and 13% for 53 coordination numbers. No formation energy or thermal conductivity was compared. Those cases had ε∞ from VASP's finite field at one k-point, so the index and κ with our DFT code's ε∞ haven't been compared with measurements.", "properties": {"density": {"bar": "met", "least_change_taken_as_resolved": "12%"}, "Young's modulus": {"bar": "missed, with an error in a change of 21% (23% among films), against a bar of 11% and 64% for predicting no change", "least_change_taken_as_resolved": "26%"}, "refractive index": {"bar": "missed, with an error in a change of 4.1% among films, against a bar of 3.5% and 19% for predicting no change", "least_change_taken_as_resolved": "7%"}, "dielectric constant κ": {"bar": "missed, with an error in a change of 37% (45% among films), against a bar of 15% and 90% for predicting no change", "least_change_taken_as_resolved": "57%"}, "mean bond length": {"bar": "missed, with an error in a change of 2.7% among films, against a bar of 2% and 22% for predicting no change", "least_change_taken_as_resolved": "4%"}, "mean coordination number": {"bar": "missed, with an error in a change of 13% (15% among films), against a bar of 10% and 69% for predicting no change", "least_change_taken_as_resolved": "17%"}}}, "atoms_in_the_cell": {"Ge": 7, "In": 10, "O": 63, "Sn": 17}, "density_g_per_cm3": 6.183, "youngs_modulus_gpa": 99.934, "mean_coordination": 5.529, "mean_bond_length_angstrom": 2.059, "formation_energy_ev_per_atom": -1.726, "static_dielectric_constant": 13.853, "refractive_index": 2.083, "tauc_gap_ev": 2.435, "bulk_modulus_gpa": 72.93, "shear_modulus_gpa": 39.294, "electronic_dielectric_constant": 4.112, "hse06_gap_between_levels_at_gamma_ev": 2.134, "failures": [], "structure_from_the_learned_potential": {"cubic_cell_side_angstrom": 10.852, "positions_angstrom": {"Ge": [[10.264, 10.203, 4.367], [3.575, 1.537, 6.056], [1.706, 3.951, 5.349], [2.918, 4.655, 9.301], [1.824, 9.932, 6.486], [7.529, 5.004, 3.602], [8.384, 1.956, 2.794]], "In": [[2.506, 6.768, 5.659], [9.58, 3.624, 0.484], [0.533, 6.574, 10.841], [4.621, 4.023, 3.685], [7.862, 6.809, 8.95], [5.727, 2.676, 1.029], [10.518, 4.64, 8.052], [0.006, 0.638, 1.4], [5.445, 5.169, 6.993], [8.96, 7.254, 5.833]], "O": [[3.582, 9.943, 1.932], [0.358, 9.849, 2.901], [0.798, 4.683, 1.385], [10.021, 2.39, 2.196], [1.109, 0.164, 7.69], [2.485, 8.453, 7.197], [5.775, 0.43, 0.175], [10.476, 6.985, 2.119], [3.145, 4.859, 4.807], [3.558, 4.676, 7.727], [8.876, 4.856, 2.181], [0.056, 7.993, 9.374], [1.88, 1.267, 1.968], [5.702, 2.897, 9.796], [0.68, 3.702, 3.981], [6.93, 6.749, 0.062], [9.417, 10.475, 7.923], [6.259, 4.252, 2.457], [3.259, 0.408, 9.954], [7.741, 9.186, 9.498], [5.516, 6.913, 8.803], [8.608, 2.556, 6.834], [8.931, 8.758, 0.835], [5.964, 2.947, 7.049], [0.475, 2.615, 7.937], [7.05, 0.979, 8.611], [9.055, 5.564, 4.652], [6.275, 4.698, 4.988], [5.623, 9.183, 4.594], [5.319, 10.046, 7.935], [3.641, 5.458, 10.653], [4.753, 2.178, 4.935], [10.398, 0.904, 5.138], [3.882, 3.249, 1.886], [9.372, 5.899, 10.651], [2.971, 8.105, 3.989], [7.148, 5.013, 8.136], [7.749, 2.29, 1.152], [1.809, 7.971, 0.991], [9.135, 3.475, 9.34], [2.056, 2.315, 5.741], [8.915, 9.042, 4.642], [0.49, 2.298, 10.716], [7.351, 0.262, 5.845], [6.589, 9.47, 2.152], [3.653, 1.625, 7.818], [8.223, 3.187, 4.119], [7.5, 8.136, 7.06], [7.348, 6.749, 3.083], [4.611, 7.07, 1.854], [0.892, 10.459, 10.507], [6.741, 1.298, 3.508], [3.17, 10.71, 5.683], [1.23, 5.222, 9.368], [0.819, 6.694, 4.319], [9.186, 0.291, 0.016], [0.561, 9.258, 5.484], [3.833, 8.461, 9.92], [2.827, 3.04, 10.065], [8.932, 0.184, 3.081], [4.486, 6.962, 6.341], [9.495, 6.36, 7.616], [1.083, 5.121, 6.48]], "Sn": [[10.152, 1.275, 7.036], [1.99, 3.041, 1.204], [10.598, 5.256, 3.261], [4.676, 8.673, 2.959], [4.42, 8.276, 7.868], [5.077, 0.984, 9.168], [9.921, 9.559, 9.819], [7.434, 10.193, 0.479], [8.443, 6.883, 1.405], [1.275, 8.077, 2.917], [1.698, 1.515, 9.208], [7.377, 3.054, 8.518], [6.9, 2.288, 5.428], [4.948, 6.906, 10.79], [7.393, 10.065, 7.623], [2.704, 9.669, 0.23], [7.216, 10.157, 3.99]]}}, "structure_relaxed_by_dft": {"cubic_cell_side_angstrom": 10.794, "positions_angstrom": {"Ge": [[10.195, 10.16, 4.314], [3.595, 1.509, 5.999], [1.72, 3.9, 5.356], [2.835, 4.669, 9.284], [1.828, 9.868, 6.431], [7.529, 4.945, 3.584], [8.395, 1.945, 2.736]], "In": [[2.467, 6.714, 5.736], [9.57, 3.641, 0.468], [0.553, 6.623, 10.793], [4.574, 4.138, 3.589], [7.791, 6.802, 8.944], [5.735, 2.505, 1.12], [10.398, 4.652, 7.997], [10.722, 0.56, 1.289], [5.381, 5.162, 6.979], [8.81, 7.203, 5.753]], "O": [[3.821, 9.843, 2.029], [0.375, 9.815, 2.863], [0.83, 4.612, 1.391], [10.072, 2.338, 2.187], [1.087, 0.185, 7.588], [2.423, 8.403, 7.238], [5.78, 0.412, 0.192], [10.459, 6.943, 2.113], [3.17, 4.834, 4.864], [3.475, 4.721, 7.705], [8.854, 4.828, 2.173], [0.05, 7.914, 9.244], [1.981, 0.958, 1.583], [5.674, 2.88, 9.813], [0.759, 3.651, 3.935], [6.841, 6.879, 0.15], [9.341, 10.416, 7.779], [6.244, 4.219, 2.414], [3.271, 0.435, 9.873], [7.696, 9.098, 9.384], [5.39, 6.827, 8.858], [8.533, 2.6, 6.78], [8.976, 8.718, 0.796], [5.887, 2.959, 7.041], [0.466, 2.633, 7.867], [7.014, 0.979, 8.537], [9.048, 5.481, 4.642], [6.269, 4.64, 4.967], [5.676, 9.077, 4.639], [5.26, 10.001, 7.906], [3.459, 5.52, 10.662], [4.744, 2.187, 4.861], [10.304, 0.937, 5.059], [3.832, 3.121, 1.918], [9.295, 5.912, 10.595], [2.966, 8.046, 4.067], [7.073, 5.015, 8.142], [7.804, 2.358, 1.1], [1.807, 8.078, 1.037], [9.079, 3.479, 9.284], [2.049, 2.245, 5.688], [8.841, 9.012, 4.607], [0.467, 2.286, 10.63], [7.255, 0.33, 5.751], [6.624, 9.277, 2.13], [3.633, 1.641, 7.759], [8.208, 3.139, 4.083], [7.362, 8.083, 6.98], [7.33, 6.714, 3.13], [4.545, 6.803, 2.02], [0.882, 10.415, 10.299], [6.68, 1.307, 3.33], [3.212, 10.607, 5.646], [1.14, 5.204, 9.341], [0.831, 6.623, 4.322], [9.084, 0.286, 10.701], [0.571, 9.207, 5.405], [3.845, 8.534, 10.034], [2.811, 3.029, 9.996], [8.888, 0.166, 3.0], [4.464, 6.972, 6.362], [9.376, 6.358, 7.54], [1.045, 5.077, 6.453]], "Sn": [[10.072, 1.317, 6.954], [1.982, 2.926, 1.166], [10.586, 5.2, 3.243], [4.711, 8.453, 3.067], [4.346, 8.24, 7.954], [5.059, 1.007, 9.116], [9.894, 9.516, 9.641], [7.402, 10.04, 0.439], [8.412, 6.882, 1.431], [1.289, 8.04, 2.967], [1.686, 1.495, 9.112], [7.317, 3.057, 8.5], [6.82, 2.355, 5.379], [4.84, 6.902, 0.058], [7.307, 10.017, 7.507], [2.715, 9.867, 0.441], [7.154, 10.14, 3.912]]}}, "run_times": ["r²SCAN response to a field in our DFT code, 4 runs (97 atoms): 27 to 36 s each on one H100."]}